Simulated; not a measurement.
{"formula": "TaCo2", "space_group": "Fd-3m", "property": "relaxed structure and ground state", "method": {"name": "optB88-vdW", "program": "VASP 6.6.1", "in_general": "The crystal is relaxed with density functional theory in VASP, a plane-wave PAW code, using optB88-vdW, a nonlocal van der Waals functional, with spin. DFT starts from a learned potential's guess (PET-MAD or PET-OMat) where that lies near the starting structure, and from the starting structure too where the guess goes far. A few collinear magnetic orders are tried wherever a moment survives, and the relaxation keeps the starting symmetry unless such an order lowers it. All this is at 0 K, for perfectly ordered crystals, without zero-point energy, spin–orbit coupling or a Hubbard U. VASP gives the energies, forces and stresses, and our own optimiser moves the atoms and the cell, with the stress corrected for the finite cutoff.", "caveats": ["This functional's exchange is a GGA's, which makes a magnetic insulator's gap far too narrow, or closes it. In our test rev-vdW-DF2 gave NiCl₂ 1.0 eV, where HSE06 gave 4.2."]}, "notes": ["This functional's exchange is a GGA's, which makes a magnetic insulator's gap far too narrow, or closes it. In our test rev-vdW-DF2 gave NiCl₂ 1.0 eV, where HSE06 gave 4.2."], "caution": "Some of these results are doubtful; see the notes after them.", "structure": {"origin_choice": 2, "cell": {"a": 6.71}, "sites": [["Ta", "8a", 0.125, 0.125, 0.125], ["Co", "16d", 0.5, 0.5, 0.5]], "relaxed_in": "optB88-vdW", "starting_structure": "a measured one from the Crystallography Open Database", "before_relaxation": {"space_group": "Fd-3m", "origin_choice": 2, "cell": {"a": 6.71}, "sites": [["Ta", "8a", 0.125, 0.125, 0.125], ["Co", "16d", 0.5, 0.5, 0.5]]}}, "values": {"volume_Å3_per_atom": 12.59, "density_g_per_cm3": 13.14, "formation_energy_eV_per_atom": -0.225, "band_gap_eV": 0.0, "magnetic_order": "ferromagnetic", "net_spin_moment_μB_per_formula_unit": 0.58, "largest_atomic_spin_moment_μB": 0.31}, "measured": ["Measured at an unlisted temperature: a = 6.710 Å (Dopovidi Akademii Nauk Ukrains'koi RSR, Seriya A: Fiziko-Tekhnichni ta Matematichni Nauki, page 852, 1971; COD 1525074). The relaxed volume is the same."], "notes_on_the_results": {"notes": ["Relaxed TaCo₂: space group Fd-3m, 6 atoms in the primitive cell, 12.59 Å³ per atom, 13.14 g/cm³", "Neighbours: Ta has 12 Co at 2.78 Å and 4 Ta at 2.91 Å. Co has 6 Co at 2.37 Å and 6 Ta at 2.78 Å [icosahedron].", "Formation energy: −0.225 eV per atom, from bcc Ta (space group Im-3m) and ferromagnetic hcp Co (space group P6_3/mmc).", "Magnetism: ferromagnetic, with a net moment of 0.58 μB per formula unit (μ₀M = 0.180 T). The moments within atomic spheres, whose radii are about 0.4 of each atom's shortest bond and so grow with it, are Co 0.31 μB. DFT often gives a metal weak moments that the real one lacks, so these may not be real.", "This is the lowest state found from seven collinear starts. On the structure relaxed from parallel spins, rougher runs with fewer k-points give the states these energies in meV per Co: parallel, 0; no moments, +3.5. With the full k-points, and relaxed only where that promised a gain, the best other state lies 4.5 meV per Co higher.", "Band gap (optB88-vdW): none, so it is a metal. The density of states at the Fermi level, averaged over about 0.1 eV, is 1.39 per eV per atom. Its spin polarisation is 26%, in favour of the minority spin."]}, "run_times": {"this_calculation": ["VASP, optB88-vdW single point, 12 runs: from 36 s (6 atoms, 7×7×7 k-mesh, light settings) to 4.5 min (12 atoms, 216 k-points, spin-polarised, light settings) on 16 vCPUs, summing to 23 min.", "The learned potential PET-OMat, finite-difference Hessian to precondition DFT's relaxation (6 atoms): 10 s on 4 vCPUs (Intel Xeon).", "VASP, optB88-vdW relaxation (6 atoms, 7×7×7 k-mesh, spin-polarised, 3 steps): 3.8 min on 16 vCPUs (Intel Xeon).", "VASP, optB88-vdW single point with band energies (6 atoms, 9×9×9 k-mesh, bands at 68 k-points, spin-polarised): 4.6 min on 16 vCPUs (AMD EPYC).", "Together these used 8.4 vCPU-hours."]}}